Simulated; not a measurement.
{"formula": "BiZn2O2(PO4)", "space_group": "Pnma", "property": "barrier to an ion's migration", "of": {"ion": "Zn", "charge": 2, "mechanism": "interstitial", "path": "the easiest"}, "method": {"name": "HSE06 in a supercell, on paths from nudged elastic bands in the learned potential PET-MAD", "program": "The DFT code, with UPET 0.3.1 and ASE 3.30 for the paths", "known_error": "In our tests on 21 barriers of charged defects in insulators, nearly all of them vacancies, HSE06 missed the measured one by 0.16 eV on average and was too low in 17, where r²SCAN missed by 0.13 eV."}, "notes": ["The barrier is the least energy, above the lowest form of one isolated interstitial, at which the hops that were found join into an endless path. The energy to make the interstitial, its binding to other defects, and zero-point motion are left out.", "The supercell has 80 atoms and repeats every 9.4 Å, with the crystal's lattice held. The interstitial is made by adding Zn²⁺, against a uniform background charge, so no polaron goes with it. The lattice is r²SCAN's, and HSE06's own could give another barrier. The potential has no notion of charge, so its own energies may be those of another charge.", "The potential's own figures and the hops' lengths come from structures that the learned potential PET-MAD relaxed and DFT didn't. The potential was trained on r²SCAN, and has no notion of charge.", "HSE06 samples the supercell's whole zone with one special k-point.", "The limiting hop is that of DFT's path, and needn't be the one that sets the potential's own barrier.", "Within one search, any second potential only recalculates the energies, with no atom moved, and its figures aren't given here.", "An element's sites are numbered in the order in which the structure lists them.", "The search follows a limited number of forms and hops, and can miss a lower path.", "Fixed settings of the search for hops, unless a run says otherwise: BFGS relaxes the defect's forms to 0.015 eV/Å or for 150 steps, whichever comes first. Each hop is first relaxed halfway along, in up to 5 of the roomiest ways past the atoms in between. Only hops that may bear on a barrier, and a few more, get a band, by one of those ways. Another way gets one only if its middle lies below that band's top, so a lower way can be missed. A band starts with 5 to 9 images between its ends, and has springs of 1 eV/Å² and the improved tangent. FIRE moves it to 0.3 eV/Å or for 25 steps, and then, with its top image climbing and looser limits for the others, to 0.04 eV/Å or for 80 steps. A band that passes a resting place is split there. A top image that hasn't settled is then moved on its own, by BFGS. A hop is given up if its ends relax to other places, if over 0.12 eV/Å is left on its top image, or if an atom jumps over 2.2 Å between images. In a larger cell BFGS relaxes each form and saddle to 0.01 eV/Å or for 110 steps, with a saddle kept from moving along its unstable mode, or along its band if none is found. It counts as lost there if its fastest atom's distance to one of its 4 nearest neighbours changes by over 0.3 Å. Any band still running 120 minutes into the search is stopped, and so is any relaxation at 180 minutes.", "Fixed settings of the denser bands in PET-MAD: up to 12 hops that still have no saddle, and may decide the easiest path or the barrier that was asked for, get such bands from two starts, and keep the lower. Those have 7 to 35 images between their ends, whatever number the run has set, and springs of 5 eV/Å². FIRE moves them whole for up to 250 steps, and only then do their top images climb, by BFGS. They are given up 220 minutes into the search, and in this potential the search's other two limits on time are 180 minutes longer than usual.", "Fixed settings of DFT's correction of a hop: it takes up to 10 quasi-Newton steps, which start from the potential's force constants and move no atom over 0.2 Å. They end once the next is predicted to change the energy by under 0.02 eV, or 0.06 after the last that is allowed, and that change is added. A saddle whose first forces reach 0.15 eV/Å (rms) is also tested by a step off it, if any step is left. HSE06 takes its own such steps after the semilocal functional's, from that one's geometry and force constants wherever it has settled the cell.", "The values leave out spin–orbit coupling.", "The remaining notes are on the crystal's structure and ground state.", "With spin–orbit coupling a gap in r²SCAN is usually too narrow, so it needn't be nearer the real one than the gap without."], "caution": "Some of these results are doubtful; see the notes after them.", "structure": {"cell": {"a": 11.909, "b": 5.282, "c": 7.805}, "sites": [["Bi", "4c", 0.0994, 0.25, 0.0137], ["Zn", "4c", 0.3983, 0.25, 0.1938], ["Zn", "4c", 0.4083, 0.25, 0.7996], ["P", "4c", 0.1984, 0.25, 0.4744], ["O", "4c", 0.2449, 0.25, 0.2907], ["O", "4c", 0.293, 0.25, 0.6062], ["O", "8d", 0.0057, 0.5027, 0.8277], ["O", "8d", 0.1259, 0.0067, 0.494]], "relaxed_in": "r²SCAN", "starting_structure": "a calculated one from the Materials Project"}, "values": {"barrier_eV": 0.56, "path_crosses_the_crystal": "along b", "hops_calculated_in_DFT": [{"between": "form A and form C", "atoms_move_by_Å": [1.78, 1.45, 1.2], "saddle_above_the_lowest_form_eV": 0.46}, {"between": "form A and form B", "atoms_move_by_Å": [3.0, 1.49, 1.2], "saddle_above_the_lowest_form_eV": 0.56}, {"between": "form C and form C", "atoms_move_in_step": false, "atoms_move_by_Å": [2.67, 1.45, 1.45], "saddle_above_the_lowest_form_eV": 0.56}, {"between": "form A and form A", "atoms_move_by_Å": [2.75, 1.2, 1.2], "saddle_above_the_lowest_form_eV": 0.56}, {"between": "form A and form C", "atoms_move_by_Å": [2.04, 1.45, 1.2], "saddle_above_the_lowest_form_eV": 0.57}, {"between": "form B and form C", "atoms_move_by_Å": [2.15, 1.49, 1.45], "saddle_above_the_lowest_form_eV": 0.57}, {"between": "form A and form D", "atoms_move_by_Å": [2.12, 1.42, 1.2], "saddle_above_the_lowest_form_eV": 0.6}, {"between": "form A and form D", "atoms_move_by_Å": [2.12, 1.42, 1.2], "saddle_above_the_lowest_form_eV": 0.6}, {"between": "form B and form D", "atoms_move_by_Å": [2.2, 1.49, 1.42], "saddle_above_the_lowest_form_eV": 0.6}, {"between": "form C and form D", "length_Å": 1.23, "saddle_above_the_lowest_form_eV": 0.6}, {"between": "form B and form D", "atoms_move_by_Å": [2.55, 1.22, 1.2], "saddle_above_the_lowest_form_eV": 0.66}, {"between": "form B and form C", "atoms_move_by_Å": [2.02, 1.22, 1.2], "saddle_above_the_lowest_form_eV": 0.66}, {"between": "form A and form D", "atoms_move_by_Å": [2.24, 1.39, 1.22], "saddle_above_the_lowest_form_eV": 0.66}, {"between": "form A and form C", "atoms_move_by_Å": [2.22, 1.39, 1.22], "saddle_above_the_lowest_form_eV": 0.66}, {"between": "form D and form D", "length_Å": 0.77, "direction": "along b", "saddle_above_the_lowest_form_eV": 0.66}, {"between": "form C and form C", "atoms_move_by_Å": [2.45, 0.96], "saddle_above_the_lowest_form_eV": 0.95}, {"between": "form A and form D", "atoms_move_in_step": false, "atoms_move_by_Å": [2.4, 1.42, 1.2], "saddle_above_the_lowest_form_eV": 0.95}], "energy_above_the_lowest_form_eV": {"form A": 0.0, "form B": 0.11, "form C": 0.19, "form D": 0.6}, "neighbours_of_the_ion_that_moves_farthest": {"at_the_limiting_saddle": "5 O at 1.90 to 2.21 Å and 2 P at 2.58 to 3.00 Å", "nearest_other_atom_there": "Zn at 2.66 Å", "nearest_O_there_had_they_not_moved": "1.44 to 2.69 Å"}, "by_the_learned_potential_alone": {"barrier_without_size_correction_eV": null, "energies_along_the_limiting_hop_without_size_correction_eV": [0.0, 0.31, 0.71, 0.51, 0.14, 0.1, 0.04], "limiting_hop_bows_by_Å": 0.4}}, "ground_state": {"method": "r²SCAN", "program": "dft", "energy_above_hull_meV_per_atom": 11, "magnetic_order": "none"}, "notes_on_the_results": {"notes": ["As the potential relaxes it in this supercell, without DFT, the interstitial can rest in several forms. Form A is a pair of Zn atoms 2.49 Å apart, in place of one on a site of Zn2. Form B, which is 0.03 eV higher, is a pair of Zn atoms 2.59 Å apart, in place of one on a site of Zn2. Form C, which is 0.17 eV higher, is a pair of Zn atoms 2.56 Å apart, in place of one on a site of Zn1. Form D, which is 0.47 eV higher, is a pair of Zn atoms 2.54 Å apart, in place of one on a site of Zn1.", "The path also needs 1 other kind of hop, with a lower saddle, which this calculation left to the potential.", "The barrier isn't corrected for the strain between the defect and its periodic copies, which is often worth 0.1 eV. The potential's correction, from a cell of 320 atoms (15.9 Å), wasn't applied, since its energies shift there against each other by up to 0.54 eV, which is more than strain would explain, so the cell's size may matter more than usual. With the larger cell's energies, the potential's own barrier would go from 0.58 to 0.64 eV. No elastic band was run there, and its forms and saddles were only relaxed again, so one of them may have turned into another.", "For comparison, r²SCAN by the DFT code puts the limiting saddle 0.53 eV above the same form of the interstitial, in the same supercell, where HSE06 has 0.56.", "On the interstitial as r²SCAN had relaxed it, HSE06 found forces of 0.25 eV/Å (rms), and took 1 step, which moved atoms by up to 0.03 Å. On the saddle as r²SCAN had relaxed it, HSE06 found forces of 0.25 eV/Å (rms), and took 1 step, which moved atoms by up to 0.08 Å.", "Of 42 candidate hops, the potential has a finished band for 32. The search dropped 6 of the 42 beforehand, for lying over about 5 eV halfway or for sliding to another resting place. With no correction for the cell's size, it has the limiting hop's top at 0.71 eV. The lowest hops that this calculation left to the potential are one from form A to form B, of 0.95 Å along ⟨121⟩, with its top at 0.09 eV; one from form C to form C, in which 3 atoms move together, by 2.84, 1.22 and 1.22 Å, at 0.92 eV. Those with no finished band include one from form A to form C, in which 3 atoms move, by 2.25, 1.22 and 1.20 Å, whose roughly relaxed middle lies at 0.97 eV.", "HSE06's barrier was sought only for the easiest path. In the semilocal functional, the easiest path takes 0.53 eV, and joining hops into one network in all three directions takes 0.68 eV, by a calculation that rests partly on structures which only the potential relaxed.", "The potential's own barrier has no value, since the interstitial's forms shift against each other by 0.46 eV between supercells of 80 and 320 atoms. Taken as they stand, its energies give 0.58 eV in this supercell.", "The remaining notes are on the crystal's structure and ground state.", "The ground state's band edges weren't searched for again with spin–orbit coupling, so its gap with that may be too wide.", "Without spin–orbit coupling, a wide gap in r²SCAN of an oxide of Bi is typically within about 10% of the measured edge of absorption."]}, "run_times": {"this_property": ["HSE06 single point, 62 runs: from 14 s (40 atoms, 6 k-points) to 65 s (81 atoms, 1 k-point, charged cell) on 16 vCPUs (AMD EPYC), summing to 50 min.", "r²SCAN single point, 55 runs: from 10 s (40 atoms, 6 k-points) to 34 s (81 atoms, 1 k-point, charged cell) on 4 vCPUs, summing to 21 min.", "The learned potential PET-MAD, relaxations and nudged elastic bands for an interstitial's hops, then single points of the smaller cell in PET-OMat (81 atoms, at least 32 paths, minima and saddles relaxed again with 321 atoms): 2.8 h on 16 vCPUs (AMD EPYC).", "The learned potential PET-MAD, finite-difference Hessian to precondition DFT's steps, 21 runs (81 atoms): 58 s to 1.8 min each on 4 vCPUs, summing to 30 min.", "Together these used 62 vCPU-hours."]}}